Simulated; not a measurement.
{"formula": "CuAuSn", "space_group": "I4/mmm", "property": "electric field gradients and quadrupole couplings", "method": {"name": "r²SCAN", "program": "dft", "known_error": "These runs use's own PAW data, which differ from the ground state's."}, "notes": ["The gradients are for atoms at rest. Vzz is the tensor's principal value of largest size. A coupling is the size of eQVzz/h, for the isotope's tabulated quadrupole moment Q (Stone, IAEA, INDC(NDS)-0833, 2021).", "Spin–orbit coupling is left out, which can move the gradients at and beside Au and Sn. In our tests it moved some heavy elements' by next to nothing, and Bi's in Bi₂Se₃ by over half."], "caution": "Some of these results are doubtful; see the notes after them.", "values": {"sites": {"Cu": {"Vzz_1e21_V_per_m2": -3.46, "asymmetry": 0.61, "isotope": "63Cu", "quadrupole_coupling_size_MHz": 18.4, "highest_NQR_line_MHz": 9.76}, "Au": {"Vzz_1e21_V_per_m2": -7.33, "asymmetry": 0.0, "Vzz_axis": "along c (towards a neighbouring Sn)", "isotope": "197Au", "quadrupole_coupling_size_MHz": 96.9, "highest_NQR_line_MHz": 48.5}, "Sn": {"Vzz_1e21_V_per_m2": -8.22, "asymmetry": 0.0}}}, "structure": {"cell": {"a": 4.101, "c": 12.884}, "sites": [["Cu", "4c", 0, 0.5, 0], ["Au", "4e", 0, 0, 0.1312], ["Sn", "4e", 0, 0, 0.3448]], "relaxed_in": "r²SCAN", "starting_structure": "a calculated one from the Materials Project"}, "ground_state": {"method": "r²SCAN", "program": "dft", "energy_above_hull_meV_per_atom": 24, "magnetic_order": "none"}, "notes_on_the_results": {"notes": ["By Löwdin's projections in the DFT code, Au's d orbitals hold 9.65 electrons, and dxy + dx²−y² − (dxz + dyz)/2 − dz² is 0.00, with z along the axis of Vzz. These counts move charge from anions to cations, so they compare only between sites with like neighbours, and to about 0.03 electron. A positive imbalance makes Vzz more positive, but uneven p orbitals, which aren't counted, often outweigh it.", "The gradient at Au is less sure than the known error says. Those of linear gold(I) were 11 to 38% too small, and those of square-planar gold(III) up to 1.9 mm/s off, most of all where the measured one is near zero.", "At Cu and Sn, a coarser mesh of k-points may change the gradient by up to a quarter, or by 0.04 × 10²¹ V/m² where it is small."]}, "run_times": {"this_property": ["r²SCAN single point with electric field gradients (6 atoms, 4,000 k-points): 97 s on 4 vCPUs (Intel Xeon).", "r²SCAN single point with electric field gradients on a coarser k-mesh as a check (6 atoms, 1,728 k-points): 31 s on 4 vCPUs (Intel Xeon).", "r²SCAN single point (6 atoms, 800 k-points): 19 s on 4 vCPUs (Intel Xeon).", "Together these used 9.8 vCPU-minutes."]}}